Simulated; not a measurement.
{"formula": "KBr", "space_group": "Fm-3m", "property": "Bader charges", "method": {"name": "r²SCAN+rVV10, with Bader's analysis of the density", "program": "our DFT code", "known_error": "In our tests on over 100 crystals, our DFT code's and VASP's mean charges of an element differed by 0.01 e in the median, and by about 0.3 e at most, in perchlorates, where our DFT code's match a calculation with all the electrons."}, "notes": ["A Bader charge is not an oxidation state: in a salt it's usually smaller, and in an alloy it also counts how the atoms share the space.", "Our own script averages the atoms' charges, and gives any maximum of the density on a bond between two like atoms of a non-metal or metalloid to those atoms.", "The remaining notes are on the crystal's structure and ground state.", "The gap of a halide in r²SCAN+rVV10 is typically 25 to 35% too narrow, by our tests."], "caution": "The crystal's structure or ground state is in some doubt; see the notes after the results.", "structure": {"cell": {"a": 6.54}, "sites": [["K", "4a", 0, 0, 0], ["Br", "4b", 0.5, 0.5, 0.5]], "relaxed_in": "r²SCAN+rVV10", "starting_structure": "a measured one from the Crystallography Open Database"}, "values": {"mean_charges_e": {"K": 0.84, "Br": -0.84}, "mean_basin_volumes_Å3": {"K": 21.9, "Br": 48.0}}, "ground_state": {"method": "r²SCAN+rVV10", "program": "our DFT code", "energy_above_hull_meV_per_atom": 0, "magnetic_order": "none"}, "notes_on_the_results": {"notes": ["The remaining notes are on the crystal's structure and ground state.", "Learned potentials relaxed some other structures of this formula and put them higher, and DFT didn't calculate them, so one may still be lower."]}, "run_times": {"this_property": ["Our DFT code, r²SCAN+rVV10 single point with Bader charges (2 atoms, 8×8×8 k-mesh): 2 s on 4 vCPUs (AMD EPYC)."]}}